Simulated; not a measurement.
{"formula": "RbK4Br5", "space_group": "I4/mmm", "property": "refractive index and optical absorption", "method": {"name": "r²SCAN+rVV10 by independent particles, moved to HSE06's gap, without excitons, local fields, phonons or spin–orbit coupling", "program": "dft", "known_error": "In our tests on 54 crystals with direct gaps over 1.2 eV, it missed the refractive index measured below the gap by 3% on average, while Abbe numbers were about a quarter too high, and absorption near the edge was often only half the measured."}, "notes": ["The onsets rest on HSE06's gap, which is too narrow in such halides, and leave out excitons, which lower a real edge and so take back part of that error. In our tests on five, that gap lay from 1.5 eV under the measured edge of absorption to 0.3 above it.", "The remaining notes are on the crystal's structure and ground state.", "The gap of a halide in r²SCAN+rVV10 is typically 25 to 35% too narrow, by our tests."], "caution": "Some of these results are doubtful; see the notes after them.", "structure": {"cell": {"a": 4.676, "c": 33.008}, "sites": [["Rb", "2a", 0, 0, 0], ["K", "4e", 0, 0, 0.2009], ["K", "4e", 0, 0, 0.3989], ["Br", "2b", 0, 0, 0.5], ["Br", "4e", 0, 0, 0.1024], ["Br", "4e", 0, 0, 0.2998]], "relaxed_in": "r²SCAN+rVV10", "starting_structure": "a calculated one from the Alexandria database"}, "values": {"refractive_index_at_long_wavelengths": 1.61, "electronic_permittivity": 2.59, "refractive_index_at_589_nm": 1.63, "birefringence_at_long_wavelengths": 0.0, "birefringence_at_589_nm": 0.0, "abbe_number": 39, "onset_of_direct_absorption_at_1_per_μm_eV": 5.64, "onset_above_band_gap_eV": 0.01, "onset_of_direct_absorption_at_10_per_μm_eV": 6.38, "direct_absorption_at_589_nm_per_μm": 0, "efficiency_of_an_ideal_solar_cell_0.5_μm_thick_by_direct_absorption_percent": 0.0}, "ground_state": {"method": "r²SCAN+rVV10", "program": "dft", "energy_above_hull_meV_per_atom": 5, "magnetic_order": "none"}, "notes_on_the_results": {"notes": ["Every transition is moved up by 0.64 eV, which makes the least direct gap 5.63 eV, as in HSE06. That is also its band gap.", "The transition across r²SCAN+rVV10's least direct gap, at Γ, is allowed: its Kane energy 2|p|²/m is 7.38 eV, as a mean over polarisations (7.3 across c and 7.5 along c). That is summed over the 3 transitions within about 0.03 eV of the lowest.", "Up to 13 eV, the mean ε₂, smoothed by 0.1 eV, has peaks of 4.5 at 8.1 eV and 4.9 at 10.6 eV.", "Spin–orbit coupling, which is left out, narrows the least direct gap by 0.17 eV, and may move the onsets by as much."]}, "run_times": {"this_property": ["HSE06 single point with band energies (10 atoms, 25 k-points, bands at 4 k-points): 13 s on 16 vCPUs (Intel Xeon).", "r²SCAN+rVV10 single point with independent-particle optics (10 atoms, 49 k-points, 102 bands, k·p interpolation between the k-points): 41 s on 4 vCPUs (Intel Xeon).", "r²SCAN+rVV10 single point with independent-particle optics (10 atoms, 49 k-points, 1 k-point for the optics, 33 empty bands): 22 s on 4 vCPUs (Intel Xeon).", "Together these used 7.7 vCPU-minutes."]}}